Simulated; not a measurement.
{"formula": "HfTiAs", "space_group": "I4/mmm", "property": "orbital make-up of the electronic states", "method": {"name": "r²SCAN, with Löwdin's projections of the states", "program": "our DFT code", "known_error": "In our tests on 61 crystals, our DFT code and VASP agreed within 0.05 eV on a centre and 1 point on a share nine times in ten, but another choice of orbitals often changes a share by 10 to 60% of itself, and typically moves a centre by 0.1 eV, or by 0.3 for an early metal's d and 0.7 for a metal's p."}, "notes": ["Our DFT code projects the states on free atoms' orbitals, made orthogonal by Löwdin's method, and our own script averages over energy, so counts and shares are approximate.", "A shell's centre is the mean energy of the middle 80% of its filled states, over all its element's atoms, and its marks are the means around their 10% and 90% points. Its count includes its share of the bonds, so a formally empty shell has one too.", "Energies are from the Fermi level, and states are counted down to −17 eV. A shell may have gaps between its marks, so its centre is a mean and needn't be a level. Weight in a distant band can pull a mark far out, and the centre too.", "Densities of states are of both spins, and are converged to about 5%, except beside narrow peaks and in dips. Those at the Fermi level are averaged over about 0.1 eV, so beside a steep edge they take in its tail.", "The rest of the states lies in shells that aren't named, such as most elements' outer s, or in no orbital, as between the atoms. Most metals' empty p shells aren't projected on, so their neighbours' counts and shares take in part of that weight.", "These states are calculated without spin–orbit coupling, which would split Hf 5d."], "caution": "The crystal's structure or ground state is in some doubt; see the notes after the results.", "structure": {"cell": {"a": 3.746, "c": 14.742}, "sites": [["Hf", "4e", 0, 0, 0.1799], ["Ti", "4c", 0, 0.5, 0], ["As", "4e", 0, 0, 0.3696]], "relaxed_in": "r²SCAN", "starting_structure": "a calculated one from the Open Quantum Materials Database"}, "values": {"filled_shells": {"Hf 5d": {"electrons_per_atom": 3.2, "centre_eV": -2.65, "lower_mark_eV": null, "upper_mark_eV": -0.6}, "Ti 3d": {"electrons_per_atom": 3.1, "centre_eV": -1.51, "lower_mark_eV": -4.7, "upper_mark_eV": -0.3}, "As 4s": {"electrons_per_atom": 1.4, "centre_eV": -12.41, "lower_mark_eV": -13.1, "upper_mark_eV": -10.6}, "As 4p": {"electrons_per_atom": 3.8, "centre_eV": -4.56, "lower_mark_eV": -6.2, "upper_mark_eV": -3.1}}, "states_at_the_fermi_level_per_eV_per_atom": 0.44, "mean_states_per_eV_per_atom_in_ranges_from_the_fermi_level": {"−1.5 to 0 eV": 0.8, "−0.3 to 0 eV": 0.55, "0 to 0.3 eV": 0.38, "0 to 1.5 eV": 0.55}, "shares_at_the_fermi_level_percent": {"Ti 3d": 63, "Hf 5d": 29, "As 4p": 3, "the rest": 5}, "states_at_the_fermi_level_per_eV_per_atom_of_its_element": {"Hf 5d": 0.37, "Ti 3d": 0.82, "As 4s": 0.004, "As 4p": 0.041}}, "ground_state": {"method": "r²SCAN", "program": "our DFT code", "energy_above_hull_meV_per_atom": 6, "magnetic_order": "none"}, "notes_on_the_results": {"notes": ["Part of Hf 5d lies far down, among the s bands, which pull its lower mark down to −7.7 eV, so that isn't given as a value.", "Within 1.5 eV of the Fermi level the density of states, per eV and atom and averaged over about 0.1 eV, is highest (1.12) at −0.95 eV. It stays above half of that from −1.53 to −0.18 eV, which reaches beyond those 1.5 eV. Within 1.5 eV of the Fermi level it is lowest (0.38) at +0.15 eV.", "The remaining notes are on the crystal's structure and ground state.", "The crystal lies 6 meV per atom above another structure of this formula, one from OQMD in space group Pnma."]}, "run_times": {"this_property": ["Our DFT code, r²SCAN single point with density of states (6 atoms, 10×10×10 k-mesh, 18×18×18 k-mesh for the density of states): 16 s on 16 vCPUs (AMD EPYC)."]}}